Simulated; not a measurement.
{"formula": "KBiBeF6", "space_group": "P2_1/m", "property": "electric field gradients and quadrupole couplings", "method": {"name": "r²SCAN", "program": "dft", "known_error": "In our tests on 74 crystals, 83 quadrupole couplings of various elements lay typically 10% from the measured ones, and within 25% four times in five, though small ones can be far off."}, "notes": ["The gradients are for atoms at rest. Vzz is the tensor's principal value of largest size. A coupling is the size of eQVzz/h, for the isotope's tabulated quadrupole moment Q (Stone, IAEA, INDC(NDS)-0833, 2021, and for Bi arXiv:2503.19488). A site's number counts its element's sites in the structure's order. The gradients are calculated with harder PAW data than usual, which can change the gradients at elements other than Bi by about a tenth.", "Spin–orbit coupling is left out, which can move the gradients at and beside Bi. In our tests it moved some heavy elements' by next to nothing, and Bi's in Bi₂Se₃ by over half.", "The remaining notes are on the crystal's structure and ground state.", "Without spin–orbit coupling, the gap in r²SCAN of a compound of Pb, Bi or Po can be far wider than the real one, as it is in PbTe and Bi₂Te₃.", "With spin–orbit coupling a gap in r²SCAN is usually too narrow, so it needn't be nearer the real one than the gap without."], "caution": "Some of these results are doubtful; see the notes after them.", "values": {"sites": {"K": {"Vzz_1e21_V_per_m2": 0.68, "asymmetry": 0.89, "isotope": "39K", "quadrupole_coupling_size_MHz": 0.992, "highest_NQR_line_MHz": 0.558}, "Bi": {"Vzz_1e21_V_per_m2": 7.13, "asymmetry": 0.95, "Vzz_axis": "at 65° to its shortest bond (to F)", "isotope": "209Bi", "quadrupole_coupling_size_MHz": 72.8, "highest_NQR_line_MHz": 11.2}, "Be": {"Vzz_1e21_V_per_m2": -0.092, "asymmetry": 0.74, "isotope": "9Be", "quadrupole_coupling_size_MHz": 0.118, "highest_NQR_line_MHz": 0.064}, "F1": {"Vzz_1e21_V_per_m2": 8.33, "asymmetry": 0.49}, "F2": {"Vzz_1e21_V_per_m2": 6.35, "asymmetry": 0.28}, "F3": {"Vzz_1e21_V_per_m2": 8.48, "asymmetry": 0.15}, "F4": {"Vzz_1e21_V_per_m2": 4.76, "asymmetry": 0.52}}}, "structure": {"cell": {"a": 6.366, "b": 6.04, "c": 7.019, "beta": 112.47}, "sites": [["K", "2e", 0.0643, 0.25, 0.2053], ["Bi", "2e", 0.3871, 0.25, 0.8162], ["Be", "2e", 0.7623, 0.25, 0.5331], ["F", "2e", 0.5327, 0.25, 0.5598], ["F", "2e", 0.9665, 0.25, 0.7429], ["F", "4f", 0.2224, 0.5446, 0.5942], ["F", "4f", 0.3147, 0.5057, 0.045]], "relaxed_in": "r²SCAN", "starting_structure": "a guess, made by putting other elements into another crystal's structure, and relaxing or resizing it with learned potentials"}, "ground_state": {"method": "r²SCAN", "program": "dft", "energy_above_hull_meV_per_atom": 0, "magnetic_order": "none"}, "notes_on_the_results": {"notes": ["By Löwdin's projections, Bi's p orbital along the axis of Vzz holds 0.39 electrons, and the two across it 0.41 each on average. These counts move charge from anions to cations, so they compare only between sites with like neighbours, and to about 0.03 electron. In our tests an imbalance of under 0.2 electron followed the gradient poorly.", "Where the asymmetry is near 1, Vzz's sign and axis say little."]}, "run_times": {"this_property": ["r²SCAN single point with electric field gradients (18 atoms, 150 k-points, 800 eV cutoff): 28 s on 16 vCPUs (Intel Xeon).", "r²SCAN single point (18 atoms, 150 k-points): 13 s on 16 vCPUs (Intel Xeon).", "Together these used 11 vCPU-minutes."]}}